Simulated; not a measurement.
{"material": "amorphous Al₀.₉Si₀.₁O₁.₃₃N₀.₁₅ on 4H-SiC", "family": "amorphous insulators on GaN and silicon carbide", "design": {"channel": "4H-SiC", "host": "Al", "guest": "Si", "share": 0.1, "nitrogen": 0.1}, "what": "one cell of amorphous Al₀.₉Si₀.₁O₁.₃₃N₀.₁₅", "formula": "Al45N7O67Si5", "method": "Quenched from the melt with the learned potential PET-MAD, which also gave the vibrations, and relaxed with its cell in r²SCAN (our DFT code). The gap with vibrations is from one snapshot, so its difference from the gap at rest is noisy. A gap is at Γ. It passes over one filled level for every 20 anions, and up to as many empty ones that are spread over fewer than ten atoms. Our DFT code is version 0.2.0, and VASP is version 6.6.1, in our patched build r10. PET-MAD gives forces in two ways, as the gradient of its energy and by a quicker direct prediction, which needn't agree with it. This cell was quenched with the gradient, and the glasses in the method's own check against measurements with the direct forces. The optical permittivity is from r²SCAN in VASP.", "check_against_measurements": {"summary": "Barriers for holes were compared with 18 photoemission values from three groups, mostly of simple oxides on GaN. A change of insulator within one group's values was 0.63 eV off, against 1.03 eV for predicting no change, but among the metal oxides alone it was hardly better than predicting no change. Barriers for electrons failed the same check (1.6 eV off, no better than no change), and oxynitrides, the interface's own dipole and the other properties are unchecked.", "properties": {"barrier for holes": {"bar": "missed, with an error in a change of 0.63 eV, where 0.5 was allowed and predicting no change gives 1.03", "least_change_taken_as_resolved": "0.65 eV"}}, "failed": {"barrier for electrons": "an error in a change of 1.63 eV, against a bar of 0.50 and 1.60 for predicting no change"}}, "known_limit": "Against 12 measured cases on GaN and SiC, ten of this method's conduction edges were within about 0.8 eV, as often high as low. MgO's was about 3 eV too low, and that of an oxide of Al and Ti 1.5 eV too high. So a change in the barrier for electrons between insulators was no better than predicting none.", "caveats": ["By our own rule, a cell is partly crystallised if its cations' strongest Bragg peak is over half a perfect crystal's. Glassy ones have 0.15 to 0.4 of it, and some lie between.", "The hybrid's gaps of these glasses can miss those of real films by about 2 eV either way. Silica's is 9.9 eV against a measured 8.9 (Afanas'ev and Stesmans, 2000), and MgO's barriers on GaN are 2.3 eV for holes and 0.1 for electrons, against a measured 1.2 and 2.8 (Supardan and colleagues, 2019)."], "quench_ps": 13.8, "partly_crystallised": false, "density_g_cm3": 3.041, "optical_permittivity_zz": 2.878, "gap_ev": {"r2scan": 4.258, "hse06": 5.272, "dielectric_dependent_pbe0": 6.955, "dielectric_dependent_pbe0_with_vibrations": 6.553}, "cations": {"Al": {"anions_around": 4.489, "median_bond_angstrom": 1.822}, "Si": {"anions_around": 4.0, "median_bond_angstrom": 1.673}}, "largest_force_left_ev_angstrom": 0.033, "structure_from_learned_potential": {"lattice_angstrom": [[11.118, 0.0, 0.0], [0.0, 11.118, 0.0], [0.0, 0.0, 11.118]], "sites_fractional": [["Si", 0.8258, 0.0243, 0.3267], ["O", 0.5047, 0.1459, 0.4885], ["N", 0.6053, 0.7446, 0.1356], ["O", 0.2007, 0.7668, 0.3802], ["O", 0.9642, 0.2859, 0.3189], ["O", 0.3785, 0.5328, 0.8058], ["O", 0.9215, 0.7924, 0.5397], ["Al", 0.2306, 0.4502, 0.834], ["O", 0.4821, 0.2538, 0.2696], ["O", 0.7909, 0.951, 0.1925], ["O", 0.1768, 0.7949, 0.8348], ["N", 0.684, 0.4137, 0.4928], ["O", 0.3607, 0.8003, 0.222], ["O", 0.7542, 0.01, 0.9423], ["Al", 0.2702, 0.5078, 0.1216], ["O", 0.3006, 0.643, 0.5614], ["Al", 0.7589, 0.538, 0.8137], ["Al", 0.5231, 0.1929, 0.0172], ["Si", 0.6984, 0.3084, 0.0964], ["Al", 0.7572, 0.241, 0.822], ["O", 0.2769, 0.2797, 0.8188], ["Al", 0.4871, 0.4076, 0.2006], ["Al", 0.4676, 0.579, 0.9293], ["Al", 0.9263, 0.6696, 0.6394], ["Al", 0.6111, 0.8521, 0.4288], ["Si", 0.0049, 0.6323, 0.8887], ["Al", 0.3342, 0.8353, 0.8674], ["O", 0.9816, 0.4778, 0.1335], ["O", 0.6155, 0.1902, 0.877], ["Al", 0.41, 0.6281, 0.6732], ["Al", 0.2362, 0.12, 0.7791], ["Al", 0.7823, 0.0699, 0.0837], ["O", 0.2718, 0.2108, 0.3778], ["O", 0.3058, 0.9735, 0.7726], ["Al", 0.7985, 0.3454, 0.3482], ["Si", 0.7931, 0.4171, 0.607], ["Al", 0.1132, 0.8494, 0.0004], ["O", 0.0284, 0.7123, 0.0036], ["O", 0.7924, 0.3253, 0.9809], ["O", 0.3788, 0.3929, 0.5047], ["Al", 0.7644, 0.7966, 0.1395], ["O", 0.8898, 0.49, 0.3731], ["Al", 0.1863, 0.5359, 0.5627], ["N", 0.7934, 0.5732, 0.6421], ["Al", 0.0, 0.3899, 0.4322], ["O", 0.0446, 0.2932, 0.96], ["Al", 0.3222, 0.1978, 0.2225], ["N", 0.6575, 0.1644, 0.1248], ["O", 0.9378, 0.7174, 0.788], ["O", 0.6288, 0.5943, 0.8886], ["Al", 0.8549, 0.888, 0.8869], ["Al", 0.5832, 0.1393, 0.3316], ["O", 0.0517, 0.6143, 0.5602], ["Al", 0.8169, 0.1854, 0.5294], ["Al", 0.6194, 0.7523, 0.9559], ["O", 0.5558, 0.5149, 0.2865], ["O", 0.1633, 0.2123, 0.1649], ["O", 0.3507, 0.0416, 0.2043], ["O", 0.4794, 0.0378, 0.9756], ["Al", 0.2824, 0.3672, 0.3861], ["O", 0.3612, 0.2118, 0.0563], ["O", 0.9014, 0.1631, 0.8233], ["Al", 0.2028, 0.2644, 0.0058], ["Al", 0.4415, 0.7287, 0.1155], ["O", 0.3208, 0.4044, 0.2353], ["O", 0.4589, 0.8085, 0.4508], ["O", 0.2696, 0.9019, 0.0012], ["O", 0.7702, 0.9221, 0.4148], ["Al", 0.0093, 0.127, 0.9501], ["Al", 0.8172, 0.9078, 0.5724], ["O", 0.661, 0.8534, 0.5871], ["O", 0.891, 0.5293, 0.9068], ["O", 0.8038, 0.6599, 0.2095], ["O", 0.5566, 0.9767, 0.3262], ["O", 0.9672, 0.0463, 0.3151], ["Al", 0.6034, 0.0225, 0.8733], ["O", 0.1998, 0.6288, 0.1752], ["O", 0.8523, 0.9286, 0.7333], ["Al", 0.3056, 0.8079, 0.4966], ["O", 0.9941, 0.9548, 0.9414], ["Al", 0.5281, 0.4084, 0.5502], ["O", 0.0965, 0.0458, 0.7245], ["O", 0.2909, 0.1671, 0.6249], ["Al", 0.5605, 0.1636, 0.6396], ["O", 0.162, 0.8386, 0.5783], ["O", 0.6211, 0.8617, 0.838], ["O", 0.7461, 0.3849, 0.2068], ["Al", 0.3416, 0.1147, 0.4852], ["O", 0.496, 0.3079, 0.6728], ["Al", 0.3326, 0.3153, 0.6634], ["O", 0.1509, 0.4387, 0.4359], ["O", 0.3137, 0.9701, 0.4396], ["Al", 0.6493, 0.6334, 0.255], ["N", 0.7498, 0.1629, 0.373], ["O", 0.1805, 0.1139, 0.9416], ["Al", 0.5508, 0.873, 0.6968], ["O", 0.5604, 0.3591, 0.0582], ["O", 0.7174, 0.1843, 0.6558], ["N", 0.4444, 0.7405, 0.9502], ["O", 0.6669, 0.6966, 0.4037], ["O", 0.8972, 0.0551, 0.5612], ["O", 0.7837, 0.782, 0.9825], ["O", 0.5392, 0.0303, 0.7194], ["O", 0.0205, 0.6946, 0.3108], ["Al", 0.1689, 0.9012, 0.7194], ["Al", 0.4017, 0.9245, 0.3077], ["O", 0.2208, 0.4302, 0.6713], ["Al", 0.9388, 0.4034, 0.0062], ["Al", 0.9329, 0.5763, 0.2438], ["O", 0.1083, 0.548, 0.8373], ["Al", 0.3321, 0.0362, 0.0442], ["O", 0.2396, 0.4227, 0.9957], ["N", 0.9042, 0.3272, 0.5547], ["Al", 0.6727, 0.591, 0.5197], ["O", 0.7522, 0.3873, 0.7526], ["O", 0.5374, 0.5629, 0.6038], ["Si", 0.1507, 0.7465, 0.2419], ["Al", 0.9421, 0.0586, 0.7121], ["Al", 0.0625, 0.754, 0.4676], ["O", 0.423, 0.5516, 0.0853], ["O", 0.1123, 0.8587, 0.1625], ["Al", 0.0199, 0.1691, 0.2271], ["O", 0.4227, 0.7813, 0.7099], ["O", 0.9291, 0.1368, 0.0933]]}, "structure_after_r2scan": {"lattice_angstrom": [[11.072, -0.01, 0.136], [-0.01, 11.176, -0.009], [0.136, -0.009, 11.14]], "sites_fractional": [["Si", 0.8262, 0.0233, 0.3244], ["O", 0.5028, 0.1472, 0.4876], ["N", 0.6039, 0.7409, 0.1358], ["O", 0.2029, 0.7685, 0.3792], ["O", 0.9652, 0.2871, 0.3149], ["O", 0.3753, 0.5363, 0.8064], ["O", 0.9213, 0.7903, 0.5401], ["Al", 0.2289, 0.4496, 0.8377], ["O", 0.4795, 0.2553, 0.2692], ["O", 0.7908, 0.9493, 0.1906], ["O", 0.1768, 0.7977, 0.8403], ["N", 0.6856, 0.4158, 0.4929], ["O", 0.3612, 0.8123, 0.2158], ["O", 0.7554, 0.0102, 0.9414], ["Al", 0.2683, 0.5051, 0.1218], ["O", 0.301, 0.6413, 0.5611], ["Al", 0.7573, 0.5379, 0.8144], ["Al", 0.5268, 0.1893, 0.0205], ["Si", 0.6995, 0.3072, 0.0986], ["Al", 0.7567, 0.2421, 0.8201], ["O", 0.2772, 0.2811, 0.8203], ["Al", 0.486, 0.4078, 0.1999], ["Al", 0.464, 0.5819, 0.9279], ["Al", 0.9259, 0.6696, 0.641], ["Al", 0.6142, 0.851, 0.4275], ["Si", 0.0025, 0.6358, 0.8927], ["Al", 0.3329, 0.8394, 0.8701], ["O", 0.984, 0.4846, 0.1298], ["O", 0.6161, 0.1884, 0.8787], ["Al", 0.4078, 0.6291, 0.6735], ["Al", 0.2319, 0.1186, 0.777], ["Al", 0.7819, 0.0676, 0.083], ["O", 0.2691, 0.2108, 0.3792], ["O", 0.3057, 0.9736, 0.7701], ["Al", 0.7998, 0.3466, 0.3485], ["Si", 0.7929, 0.4165, 0.6066], ["Al", 0.1097, 0.8554, 0.0004], ["O", 0.0211, 0.719, 0.0058], ["O", 0.7926, 0.3258, 0.9812], ["O", 0.3787, 0.3925, 0.5058], ["Al", 0.7631, 0.7946, 0.1366], ["O", 0.8925, 0.4902, 0.3706], ["Al", 0.1864, 0.5337, 0.5641], ["N", 0.7928, 0.5724, 0.6433], ["Al", 0.0016, 0.3897, 0.4282], ["O", 0.0419, 0.2983, 0.9607], ["Al", 0.3194, 0.1976, 0.2224], ["N", 0.6584, 0.1639, 0.1298], ["O", 0.9404, 0.7184, 0.7884], ["O", 0.6258, 0.5959, 0.8873], ["Al", 0.8556, 0.8879, 0.8853], ["Al", 0.5845, 0.1402, 0.3256], ["O", 0.0518, 0.6125, 0.561], ["Al", 0.8177, 0.1842, 0.5269], ["Al", 0.6166, 0.754, 0.9562], ["O", 0.5528, 0.5149, 0.2857], ["O", 0.1643, 0.2083, 0.1612], ["O", 0.3592, 0.0436, 0.2188], ["O", 0.4955, 0.0278, 0.988], ["Al", 0.285, 0.3658, 0.3875], ["O", 0.3622, 0.1972, 0.0538], ["O", 0.9005, 0.1643, 0.8178], ["Al", 0.2028, 0.2589, 0.9995], ["Al", 0.4395, 0.7249, 0.118], ["O", 0.3183, 0.4027, 0.2348], ["O", 0.4582, 0.8065, 0.4412], ["O", 0.2666, 0.915, 0.9997], ["O", 0.7743, 0.9193, 0.4131], ["Al", 0.0034, 0.1335, 0.9454], ["Al", 0.8177, 0.9072, 0.5704], ["O", 0.6592, 0.8546, 0.5853], ["O", 0.8873, 0.5326, 0.9082], ["O", 0.8045, 0.6615, 0.2095], ["O", 0.5619, 0.9767, 0.3291], ["O", 0.9679, 0.0467, 0.3103], ["Al", 0.6087, 0.0212, 0.8721], ["O", 0.2078, 0.6335, 0.1725], ["O", 0.8512, 0.9277, 0.7316], ["Al", 0.3052, 0.8054, 0.4979], ["O", 0.9908, 0.9565, 0.94], ["Al", 0.5281, 0.4091, 0.5503], ["O", 0.0964, 0.0408, 0.7157], ["O", 0.2883, 0.1698, 0.6256], ["Al", 0.5588, 0.164, 0.6372], ["O", 0.1618, 0.8314, 0.5817], ["O", 0.6202, 0.8613, 0.8363], ["O", 0.7461, 0.3837, 0.2083], ["Al", 0.3396, 0.1159, 0.4857], ["O", 0.4949, 0.3079, 0.6722], ["Al", 0.3307, 0.3162, 0.6655], ["O", 0.1526, 0.4379, 0.4375], ["O", 0.3155, 0.969, 0.4485], ["Al", 0.6479, 0.633, 0.2556], ["N", 0.7507, 0.1611, 0.3724], ["O", 0.1644, 0.1197, 0.9273], ["Al", 0.5495, 0.875, 0.6979], ["O", 0.5614, 0.3555, 0.0603], ["O", 0.7157, 0.1879, 0.6535], ["N", 0.4406, 0.7425, 0.953], ["O", 0.6672, 0.6945, 0.4046], ["O", 0.896, 0.0544, 0.5593], ["O", 0.7802, 0.7831, 0.9796], ["O", 0.5415, 0.0318, 0.7206], ["O", 0.0239, 0.6932, 0.3119], ["Al", 0.1695, 0.8989, 0.7202], ["Al", 0.4074, 0.9218, 0.3169], ["O", 0.218, 0.4309, 0.6748], ["Al", 0.9378, 0.408, 0.006], ["Al", 0.9339, 0.5794, 0.2431], ["O", 0.1088, 0.5497, 0.8482], ["Al", 0.3542, 0.021, 0.0636], ["O", 0.2423, 0.4174, 0.9979], ["N", 0.9035, 0.3269, 0.5502], ["Al", 0.6741, 0.5909, 0.5212], ["O", 0.7534, 0.3877, 0.7535], ["O", 0.5359, 0.5628, 0.6041], ["Si", 0.1531, 0.7488, 0.2413], ["Al", 0.9424, 0.0568, 0.7085], ["Al", 0.064, 0.7513, 0.4686], ["O", 0.4229, 0.5498, 0.0843], ["O", 0.1121, 0.8587, 0.1625], ["Al", 0.0185, 0.1696, 0.2225], ["O", 0.4223, 0.7816, 0.7093], ["O", 0.9265, 0.1381, 0.0917]]}, "run_times": ["r²SCAN and HSE06 on the channel's crystal in our DFT code (8 atoms): 8 s on 16 vCPUs (Intel Xeon).", "melt and quench of the insulator on the channel with PET-MAD, 10 runs (296 atoms): 666 to 1,850 s each on 16 vCPUs (AMD EPYC, Intel Xeon).", "r²SCAN relaxation of the stack in our DFT code, 10 runs (392 atoms): 153 to 398 s each on 16 vCPUs (AMD EPYC, Intel Xeon).", "melt, quench and vibrations of the glass with PET-MAD, on its energy's gradient, 6 runs (124 atoms): 4,010 to 4,184 s each on 4 vCPUs (AMD EPYC).", "r²SCAN relaxation of the glass in our DFT code, 6 runs (124 atoms): 104 to 525 s each on 16 vCPUs (AMD EPYC, Intel Xeon).", "levels of the glass in our DFT code, once with HSE06 and twice with dielectric-dependent PBE0, 6 runs (124 atoms): 136 to 225 s each on 16 vCPUs (AMD EPYC, Intel Xeon)."]}